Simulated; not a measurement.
{"formula": "Mg6RuTe2", "space_group": "P-62m", "property": "Mössbauer parameters", "of": {"nucleus": "99Ru"}, "method": {"name": "r²SCAN", "program": "dft", "known_error": "In our tests its isomer shifts missed 11 measured ones by 0.06 mm/s on average, of a range of 1.9."}, "notes": ["The parameters are for atoms at rest. Velocities are for the γ ray of 89.4 keV. The coupling is eQVzz, for the excited level's tabulated quadrupole moment Q of +231 mb (Stone, IAEA, INDC(NDS)-0833, 2021).", "The hyperfine field rests on the calculated magnetic order, leaves out its orbital and dipolar parts, which can be as large, and isn't given as a value. In our tests on two oxides, with parallel spins, it was 0.9 and 2.9 times the measured one.", "The isomer shift is against Ru metal, from the density at the nucleus by a straight line that is fitted to the measured shifts of 11 sites. Four of those are complex ions, which we calculated in salts of our own choice. We haven't compared this nucleus's calculated couplings with measured ones.", "Spin–orbit coupling is left out, which can move the gradients at and beside Te. In our tests it moved some heavy elements' by next to nothing, and Bi's in Bi₂Se₃ by over half.", "The gradients are those of the magnetic state, whose order, uneven filling of the orbitals or slight distortion can give a site a gradient or an asymmetry that the structure's symmetry forbids.", "The remaining notes are on the crystal's structure and ground state.", "The magnetic orders were compared without spin–orbit coupling, which is strong on Ru, and can change which is lowest.", "r²SCAN can give a metal moments that are too large, or that the real one lacks, and can choose the wrong order."], "caution": "The crystal's structure or ground state is in some doubt; see the notes after the results.", "structure": {"cell": {"a": 7.679, "c": 3.982}, "sites": [["Mg", "3f", 0.35, 0, 0], ["Mg", "3g", 0.7663, 0, 0.5], ["Ru", "1a", 0, 0, 0], ["Te", "2d", "1/3", "2/3", 0.5]], "relaxed_in": "r²SCAN", "starting_structure": "a calculated one from the Alexandria database"}, "values": {"sites": {"Ru": {"isomer_shift_mm_per_s": -0.44, "quadrupole_coupling_mm_per_s": 1.12, "Vzz_1e21_V_per_m2": 14.5, "asymmetry": 0, "Vzz_axis": "along c", "contact_hyperfine_field_T": null}}}, "ground_state": {"method": "r²SCAN", "program": "dft", "energy_above_hull_meV_per_atom": 119, "magnetic_order": "ferromagnetic", "kind_of_order_is_decided_in_this_method": false}, "notes_on_the_results": {"notes": ["At Ru the calculation gives a contact hyperfine field of +4.9 T, counted as positive along the crystal's net spin moment.", "By Löwdin's projections, Ru's d orbitals hold 8.35 electrons, and dxy + dx²−y² − (dxz + dyz)/2 − dz² is +0.17, with z along the axis of Vzz. These counts move charge from anions to cations, so they compare only between sites with like neighbours, and to about 0.03 electron. A positive imbalance makes Vzz more positive, but uneven p orbitals, which aren't counted, often outweigh it.", "The remaining notes are on the crystal's structure and ground state.", "The magnetic order is undecided, since the lowest states are too close to rank with confidence."]}, "run_times": {"this_property": ["r²SCAN single point with electric field gradients, 2 runs (9 atoms, spin-polarised): 44 s (2,541 k-points) and 1.8 min (1,296 k-points) on 16 vCPUs.", "r²SCAN single point (9 atoms, 624 k-points, spin-polarised): 3.6 min on 4 vCPUs (Intel Xeon).", "Together these used 54 vCPU-minutes."]}}